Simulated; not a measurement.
{"formula": "Ni2CrO2(BO3)", "space_group": "Pbam", "property": "band gap and magnetic moments under pressure", "method": {"name": "r²SCAN+U (U = 2.4 eV on Ni and 1 eV on Cr), from cells of slightly less and more volume with the shape and atoms relaxed, at 0 K", "program": "dft", "known_error": "In our tests of r²SCAN on nine mostly stiff crystals without moments, the gap's dE/d ln V was on average 1.0 eV from the measured one and its dE/dP 7 meV per GPa, though a soft crystal's error per GPa can be many times that, and those tests say nothing of a magnet's slopes."}, "notes": ["The remaining notes are on the crystal's structure and ground state.", "In our tests on oxides, the gap in r²SCAN with a U missed measured ones by 0.5 eV on average, and was about as often too wide as too narrow.", "r²SCAN+U can choose the wrong magnetic order, or give one to a crystal that really has none."], "caution": "Some of these results are doubtful; see the notes after them.", "values": {"gap_slope_with_pressure_meV_per_GPa": 1.6, "gap_slope_with_log_volume_eV": -0.31, "least_direct_gap_slope_with_log_volume_eV": -1.53, "log_moment_slope_with_log_volume": 0.11, "hydrostatic_bulk_modulus_GPa": 197}, "structure": {"cell": {"a": 9.227, "b": 12.109, "c": 2.991}, "sites": [["Ni", "2a", 0, 0, 0], ["Ni", "2d", 0, 0.5, 0.5], ["Ni", "4g", -0.0004, 0.2811, 0], ["Cr", "4h", 0.2408, 0.1138, 0.5], ["B", "4h", 0.2294, 0.8608, 0.5], ["O", "4g", 0.1099, 0.1431, 0], ["O", "4g", 0.1192, 0.577, 0], ["O", "4h", 0.1222, 0.3593, 0.5], ["O", "4h", 0.1525, 0.9591, 0.5], ["O", "4h", 0.1548, 0.762, 0.5]], "relaxed_in": "r²SCAN+U (U = 2.4 eV on Ni and 1 eV on Cr)", "starting_structure": "a calculated one from the Materials Project"}, "ground_state": {"method": "r²SCAN+U", "program": "dft", "energy_above_hull_meV_per_atom": 0, "band_gap_eV": 3.09, "magnetic_order": "antiferromagnetic"}, "notes_on_the_results": {"notes": ["With 2% less and more volume (steps of 0.02 in ln V), and the shape and atoms relaxed, in the same magnetic order, the pressure changes by +4.12 and −3.77 GPa, which is a bulk modulus of 197 GPa. Each 1% of volume changes a by 0.30%, b by 0.27% and c by 0.44%.", "The r²SCAN+U gap changes by +4 meV when squeezed and by −9 meV when stretched, so dE/d ln V is −0.31 eV and dE/dP is 1.6 meV per GPa. The two sides differ, so that slope is rough.", "The least direct gap changes by +29 meV when squeezed and by −32 meV when stretched, so its dE/d ln V is −1.53 eV and its dE/dP is 7.7 meV per GPa.", "The integral of the spin density's size, which is 0.78 μB per atom, changes by −0.23% when squeezed and by +0.23% when stretched, so d ln m/d ln V is 0.11.", "A slope of under 1 eV in the volume is within the method's error, so even its sign is unsure."]}, "run_times": {"this_property": ["r²SCAN+U relaxation in a fixed cell, 6 runs (36 atoms, 108 k-points, spin-polarised): from 37 s (2 steps) to 4.8 min (5 steps) on 16 vCPUs, summing to 11 min.", "r²SCAN+U single point with band energies, 3 runs (36 atoms, 108 k-points, bands at 42 k-points, spin-polarised): 28 to 97 s each on 16 vCPUs, summing to 3.1 min.", "Together these used 3.8 vCPU-hours."]}}